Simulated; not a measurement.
{"formula": "Ir2PtGe4", "space_group": "C2/m", "property": "electric field gradients and quadrupole couplings", "method": {"name": "r²SCAN", "program": "dft", "known_error": "These runs use's own PAW data, which differ from the ground state's."}, "notes": ["The gradients are for atoms at rest. Vzz is the tensor's principal value of largest size. A coupling is the size of eQVzz/h, for the isotope's tabulated quadrupole moment Q (Stone, IAEA, INDC(NDS)-0833, 2021). A site's number counts its element's sites in the structure's order.", "Spin–orbit coupling is left out, which can move the gradients at and beside Ir and Pt. In our tests it moved some heavy elements' by next to nothing, and Bi's in Bi₂Se₃ by over half.", "We haven't compared a gradient at Pt with measurement, so the known error doesn't cover it."], "caution": "Some of these results are doubtful; see the notes after them.", "values": {"sites": {"Ir": {"Vzz_1e21_V_per_m2": 12.2, "asymmetry": 0.97, "isotope": "191Ir", "quadrupole_coupling_size_MHz": 240, "highest_NQR_line_MHz": 138}, "Pt": {"Vzz_1e21_V_per_m2": 13.3, "asymmetry": 0.31}, "Ge1": {"Vzz_1e21_V_per_m2": 13.3, "asymmetry": 0.67, "isotope": "73Ge", "quadrupole_coupling_size_MHz": 62.9, "highest_NQR_line_MHz": 10.1}, "Ge2": {"Vzz_1e21_V_per_m2": 14.7, "asymmetry": 0.92, "isotope": "73Ge", "quadrupole_coupling_size_MHz": 69.6, "highest_NQR_line_MHz": 10.8}}}, "structure": {"cell": {"a": 12.136, "b": 3.653, "c": 6.195, "beta": 114.26}, "sites": [["Ir", "4i", 0.2546, 0, 0.3061], ["Pt", "2a", 0, 0, 0], ["Ge", "4i", 0.163, 0, 0.848], ["Ge", "4i", 0.4005, 0, 0.7042]], "relaxed_in": "r²SCAN", "starting_structure": "a calculated one from the Alexandria database"}, "ground_state": {"method": "r²SCAN", "program": "dft", "energy_above_hull_meV_per_atom": 56, "magnetic_order": "none"}, "notes_on_the_results": {"notes": ["By Löwdin's projections in the DFT code, Ir's d orbitals hold 8.09 electrons, and dxy + dx²−y² − (dxz + dyz)/2 − dz² is −0.06, with z along the axis of Vzz. These counts move charge from anions to cations, so they compare only between sites with like neighbours, and to about 0.03 electron. A positive imbalance makes Vzz more positive, but uneven p orbitals, which aren't counted, often outweigh it.", "The gradient at Pt is what is left of large parts that cancel.", "The gradient at Ir is less sure than the known error says.", "At Pt, Ge1 and Ge2, a coarser mesh of k-points may change the gradient by up to a quarter, or by 0.04 × 10²¹ V/m² where it is small.", "Where the asymmetry is near 1, Vzz's sign and axis say little."]}, "run_times": {"this_property": ["r²SCAN single point with electric field gradients (7 atoms, 3,645 k-points): 46 s on 16 vCPUs (Intel Xeon).", "r²SCAN single point with electric field gradients on a coarser k-mesh as a check (7 atoms, 1,536 k-points): 61 s on 4 vCPUs (Intel Xeon).", "r²SCAN single point (7 atoms, 768 k-points): 13 s on 16 vCPUs (AMD EPYC).", "Together these used 20 vCPU-minutes."]}}